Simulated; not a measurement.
{"formula": "Ag4Bi2O5", "space_group": "Pnna", "property": "surface energy and band edges", "of": {"face": "(1 0 0)", "termination": "O, with Ag at 0.50 Å beneath it as cut"}, "method": {"name": "r²SCAN on a slab, with HSE06 for the band edges that are marked so", "program": "dft", "known_error": "In our tests on ten faces, ionisation energies were on average 0.4 eV off in HSE06 and 0.8 in r²SCAN, and up to 1.1 and 1.7 too low (MgO), and seven faces' affinities 0.3 and 0.4 eV off on average, and up to 0.9 and 1.2; the surface energy is untested."}, "notes": ["The band edges are the crystal's own, and leave out the face's states in the gap.", "The cut breaks 7.9 Bi–O (2.28 Å) bonds per nm², besides 7.9 Ag–O (2.96 Å) contacts, for the two new faces together.", "The slab is bare and stoichiometric. A learned potential (PET-OMat) chose its cut and starting positions, from which r²SCAN relaxed it, with its middle held. A reconstruction may have been missed.", "The remaining notes are on the crystal's structure and ground state.", "r²SCAN puts Cu's and Ag's filled d levels too high, so such a compound's gap is typically 0.8 to 1.5 eV too narrow, and can close."], "caution": "Some of these results are doubtful; see the notes after them.", "values": {"surface_energy_J_per_m2": 0.46, "ionisation_energy_eV": 6.26, "electron_affinity_eV": 4.23, "ionisation_energy_hse06_eV": 6.87, "electron_affinity_hse06_eV": 4.03, "gap_at_face_eV": 1.4, "filled_surface_states_above_valence_top_eV": 0.63, "tensile_surface_stress_averaged_over_directions_N_per_m": 0.2, "outer_atoms_move_out_from_slab_middle_A": {"O": -0.01}}, "structure": {"cell": {"a": 14.286, "b": 5.836, "c": 8.73}, "sites": [["Ag", "4c", 0.25, 0, 0.0632], ["Ag", "4d", 0.748, 0.25, 0.25], ["Ag", "8e", 0.0795, 0.511, 0.6427], ["Bi", "8e", 0.1114, 0.5039, 0.0845], ["O", "4c", 0.25, 0, 0.563], ["O", "8e", 0.0444, 0.0536, 0.6271], ["O", "8e", 0.115, 0.6359, 0.4185]], "relaxed_in": "r²SCAN", "starting_structure": "a measured one from the Crystallography Open Database", "slab": {"atoms": 88, "thickness_A": 28.6, "surface_cell": {"a": 5.84, "b": 8.73, "gamma": 90.0}}}, "ground_state": {"method": "r²SCAN", "program": "dft", "energy_above_hull_meV_per_atom": 6, "magnetic_order": "none"}, "notes_on_the_results": {"notes": ["Those differ slightly, which adds to the error of any difference between the runs, and can by itself fail a check.", "The values leave out spin–orbit coupling, which takes the crystal's gap from 2.03 to 1.94 eV, and can move both band edges."]}, "run_times": {"this_property": ["The learned potential PET-OMat, first guess at the structure, which DFT may not use (44 atoms): 13 s on 4 vCPUs (AMD EPYC).", "The learned potential PET-OMat, screening and relaxations of candidate slabs, 4 runs: from 2.2 min (at most 128 atoms, 1 face) to 13 min (at most 200 atoms, 8 faces) on 16 vCPUs, summing to 26 min.", "r²SCAN relaxation in a fixed cell, 6 runs (cell with vacuum): from 22 s (44 atoms, 6 k-points, 6 steps) to 2.0 min (132 atoms, 6 k-points, 4 steps) on 16 vCPUs, summing to 6.7 min.", "r²SCAN single point, 9 runs: from 24 s (88 atoms, 3 k-points, cell with vacuum) to 2.1 min (132 atoms, 8 k-points, cell with vacuum) on 16 vCPUs (AMD EPYC), summing to 9.6 min.", "r²SCAN single point, 3 runs (44 atoms): from 39 s (6 k-points, cell with vacuum) to 72 s (24 k-points) on 4 vCPUs (AMD EPYC), summing to 2.9 min.", "r²SCAN single point with band energies, 3 runs (cell with vacuum): from 2.7 min (88 atoms, 12 k-points, bands at 29 k-points) to 5.2 min (132 atoms, 8 k-points, bands at 18 k-points) on 16 vCPUs (AMD EPYC), summing to 13 min.", "r²SCAN single point with band energies (44 atoms, 18 k-points, bands at 1 k-point): 37 s on 4 vCPUs (AMD EPYC).", "HSE06 single point with band energies (44 atoms, 18 k-points, bands at 3 k-points): 89 s on 32 vCPUs (AMD EPYC).", "HSE06 single point (88 atoms, 3 k-points, cell with vacuum): 3.6 min on 16 vCPUs (AMD EPYC).", "HSE06 single point (88 atoms, 3 k-points, cell with vacuum): 17 min on 32 vCPUs (AMD EPYC).", "HSE06 single point (44 atoms, 6 k-points, cell with vacuum): 13 min on 16 vCPUs (AMD EPYC).", "Together these used 29 vCPU-hours.", "These runs were for 3 cuts of its faces together."]}}